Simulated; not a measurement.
{"formula": "ScGaSi", "space_group": "Cmcm", "property": "plasma frequency and Fermi velocity", "method": {"name": "r²SCAN", "program": "The DFT code and BoltzTraP2 26.3.1", "known_error": "In our tests on 28 metals, its plasma frequencies missed the measured ones by 13% in the median and were mostly too high, most of all in the magnets Fe and FeSn, at 1.7 and 2.6 times the measured."}, "notes": ["BoltzTraP2 interpolated the bands from 308 irreducible k-points. The sums over the Fermi surface are at 300 K, without spin–orbit coupling. The plasma frequency is Drude's, unscreened. All electrons are taken to have one mean free path λ, which isn't calculated. Correlations that make electrons heavier are left out."], "structure": {"cell": {"a": 4.002, "b": 14.325, "c": 3.658}, "sites": [["Sc", "4c", 0, 0.0915, 0.25], ["Ga", "4c", 0, 0.7401, 0.25], ["Si", "4c", 0, 0.4418, 0.25]], "relaxed_in": "r²SCAN", "starting_structure": "a calculated one from the Alexandria database"}, "values": {"plasma_frequency_eV": 5.42, "rms_fermi_velocity_1e5_m_per_s": 6.2, "resistivity_times_mean_free_path_1e-16_ohm_m2": 11.7, "lowest_plasma_frequency_eV": 3.92, "highest_plasma_frequency_eV": 7.35, "resistivity_times_mean_free_path_along_best_axis_1e-16_ohm_m2": 6.77, "resistivity_times_mean_free_path_along_worst_axis_1e-16_ohm_m2": 19.9}, "ground_state": {"method": "r²SCAN", "program": "dft", "energy_above_hull_meV_per_atom": 91, "magnetic_order": "none"}, "notes_on_the_results": {"notes": ["The plasma frequency is 7.35 eV along c, 4.35 along a and 3.92 along b, with a root mean square of 5.42. On their own k-mesh, these sums have 0.51 states per eV and atom at the Fermi level.", "The resistivity times λ is 6.77 × 10⁻¹⁶ Ω m² along c, 17.4 along a and 19.9 along b, with a harmonic mean of 11.7."]}, "run_times": {"this_property": ["r²SCAN single point with band energies (6 atoms, 448 k-points, bands at 132 k-points): 18 s on 4 vCPUs (Intel Xeon).", "r²SCAN single point with band energies, 2 runs (6 atoms, 448 k-points): 6 s (bands at 308 k-points) and 9 s (bands at 320 k-points) on 16 vCPUs (Intel Xeon).", "BoltzTraP2, band interpolation and Boltzmann transport, 2 runs (6 atoms, 4 bands): 8 s (132 irreducible k-points) and 10 s (308 irreducible k-points) on 4 vCPUs (Intel Xeon).", "Together these used 6.4 vCPU-minutes."]}}